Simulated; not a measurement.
{"formula": "La6PN4", "space_group": "Cmcm", "property": "Bader charges", "method": {"name": "r²SCAN, with Bader's analysis of the density", "program": "our DFT code", "known_error": "In our tests on over 100 crystals, our DFT code's and VASP's mean charges of an element differed by 0.01 e in the median, and by about 0.3 e at most, in perchlorates, where our DFT code's match a calculation with all the electrons."}, "notes": ["Sites are numbered by element in the order of the structure's list, and are given only where an element's atoms differ by 0.05 e or more.", "A Bader charge is not an oxidation state: in a salt it's usually smaller, and in an alloy it also counts how the atoms share the space.", "Our own script averages the atoms' charges, and gives any maximum of the density on a bond between two like atoms of a non-metal or metalloid to those atoms."], "caution": "Some of these results are doubtful; see the notes after them.", "values": {"mean_charges_e": null}, "structure": {"cell": {"a": 3.863, "b": 12.454, "c": 19.385}, "sites": [["La", "4a", 0, 0, 0], ["La", "4c", 0, 0.1538, 0.25], ["La", "8f", 0, 0.2785, 0.5783], ["La", "8f", 0, 0.4539, 0.1519], ["P", "4c", 0, 0.8334, 0.25], ["N", "8f", 0, 0.0829, 0.1252], ["N", "8f", 0, 0.359, 0.0393]], "relaxed_in": "r²SCAN", "starting_structure": "a calculated one from the Alexandria database"}, "ground_state": {"method": "r²SCAN", "program": "our DFT code", "energy_above_hull_meV_per_atom": 13, "magnetic_order": "ferromagnetic", "kind_of_order_is_decided_in_this_method": false}, "notes_on_the_results": {"notes": ["A run for this analysis departs from the ground state's: a moment differs by 0.76 μB. So one of the two isn't converged, or they are in different states. For that reason its figures, which follow, don't count as the crystal's values.", "Bader charges, in e, as each element's mean: La +1.52, P −1.81 and N −1.83.", "Where an element's atoms differ, their charges by site are: La1 +1.62, La2 +1.24, La3 +1.62 and La4 +1.51.", "The atoms' regions have mean volumes, in Å³, of: La 22.5, P 31.1 and N 16.8.", "The remaining notes are on the crystal's structure and ground state.", "The magnetic order is undecided, since a rougher run with opposed spins, which are slight within the atomic spheres, ended near or below parallel spins and wasn't followed up. DFT often gives a metal weak moments that the real one lacks, so this one's may not be real."]}, "run_times": {"this_property": ["Our DFT code, r²SCAN single point with Bader charges, 2 runs (22 atoms, 216 k-points, spin-polarised): 1.8 to 2.9 min each on 16 vCPUs (AMD EPYC)."]}}